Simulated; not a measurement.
{"material": "amorphous Sn₄₂Ga₃₈Zn₂₀ oxide", "nominal_atomic_percent": {"Ga": 14.56, "O": 61.69, "Sn": 16.09, "Zn": 7.66}, "how_its_cells_were_made": "The learned potential PET-MAD-S 1.6 cooled 6 melts of about 99 atoms (starting temperature 3200 to 3600 K) at 71 to 78 K/ps, with its pressure corrected to DFT's, to 45% of their starting temperature, and then to 300 K in a few ps. VASP, in r²SCAN+rVV10 without spin, then relaxed each glass's atoms and volume at 0 K. Springs kept the hot anions from pairing. So fast a quench leaves more disorder than a real glass has, and the composition may really crystallise or unmix.", "cells": 6, "density": {"method": "The volume that VASP's r²SCAN+rVV10 gave after the learned potential's quench.", "known_error": "It was 4% from the measured density (root mean square) in 45 oxide glasses and dense films.", "g_per_cm3": 6.0}, "thermal_conductivity": {"method": "Calculated by the harmonic theory of Allen and Feldman, in r²SCAN+rVV10 without spin, by our plane-wave PAW DFT code. That relaxed each cell's atoms again at its volume, to 0.003 eV/Å, and found its force constants by perturbation theory, at 500 eV and Γ. They were interpolated to 4×4×4 wavevectors, with the long-ranged forces of the Born charges. A mode's diffusivity sums its couplings to the others by the heat flux, and we gave that sum's delta function a Gaussian's standard deviation of 1 to 1.1 meV, which is four spacings of the lower half of the modes. The modes have Bose–Einstein statistics, and the structure is frozen at every temperature. Anharmonicity, the long free paths of sound waves, any electrons' heat and a film's interfaces are left out.", "known_error": "It usually reads low, and it failed its check on films. For about 55 bulk oxide glasses at room temperature, it gave a median 0.8 of the measured value, and 0.65 to 1.1 for eight in ten. About a quarter of those were measured as diffusivities, which we multiplied by our own heat capacities. For 19 oxide and nitride films the median was 0.8 too, but that range was 0.5 to 1.6, and it predicted the changes between one laboratory's films no better than assuming none. In–Zn and In–Ga–Zn oxides read 0.45 to 0.75, and no oxide of Hf or Zr could be checked. Other temperatures are nearly unchecked, and the cold values can be much lower still, as Si₃N₄'s was at 100 K.", "numerical_tests": "In tests on three to fourteen oxide cells each, other k-points, a higher cutoff or HSE06 moved the value at 300 K by under 2%. Twice the atoms moved Al₂O₃'s by 2%, and SiO₂'s by −1 ± 8%. VASP's force constants, with our own sum, agreed within 3% in two cells.", "at_300_k_w_per_m_k": 0.835, "its_standard_error_over_the_cells": 0.02, "by_cell_at_300_k_w_per_m_k": {"1": 0.904, "2": 0.818, "3": 0.885, "4": 0.767, "5": 0.806, "6": 0.832}, "thermal_diffusivity_at_300_k_mm2_per_s": 0.326, "by_temperature_w_per_m_k": {"100 K": 0.454, "150 K": 0.607, "200 K": 0.712, "250 K": 0.784, "300 K": 0.835, "400 K": 0.898, "500 K": 0.933, "600 K": 0.953}}, "minimum_thermal_conductivity": {"method": "Cahill and Pohl's formula, for comparison, with the speeds of sound from Voigt's averages of VASP's r²SCAN+rVV10 elastic constants. For those a learned potential proposed how the ions follow a strain.", "known_error": "For about 75 oxides and nitrides, the value at 300 K was a median 1.0 times the measured one, and 0.7 to 1.6 for eight in ten. Such cells' Young's moduli average about a fifth under the measured ones, so the speeds are probably a tenth low.", "longitudinal_and_transverse_speeds_km_per_s": [5.44, 2.83], "at_300_k_w_per_m_k": 1.0, "at_high_temperature_w_per_m_k": 1.2}, "thermodynamics": {"method": "Our harmonic sums over the same r²SCAN+rVV10 modes of our DFT code, at constant volume.", "known_error": "They weren't checked against measurements. They leave out anharmonicity, expansion, the glass transition and the configurational entropy.", "heat_capacity_j_per_g_k": {"100 K": 0.18, "150 K": 0.268, "200 K": 0.337, "250 K": 0.389, "300 K": 0.427, "400 K": 0.476, "500 K": 0.504, "600 K": 0.521}, "vibrational_entropy_at_300_k_j_per_k_and_mole_of_atoms": 19.9, "zero_point_energy_mev_per_atom": 68.1}, "vibrations": {"method": "Our sums over the same harmonic r²SCAN+rVV10 modes and Allen–Feldman diffusivities of our DFT code, with the cells pooled. A participation ratio is 1 where all atoms share a mode's energy equally.", "known_error": "They weren't checked against measurements. In four cells of various glasses, VASP's wavenumbers agreed within about 5 cm⁻¹ (root mean square). So small a cell describes the lowest band poorly, and overstates a localised mode's participation ratio.", "columns": ["per cent of the modes", "their mean diffusivity in mm²/s", "per cent of the conductivity at 300 K", "their mean participation ratio at Γ", "per cent of the infrared intensity at Γ, by the Born charges of every cell"], "by_wavenumber_per_cm": {"0 to 50": [1.2, 1.063, 5.3, 0.17, 0.1], "50 to 100": [7.2, 0.52, 15.0, 0.28, 1.1], "100 to 150": [10.7, 0.42, 17.7, 0.32, 1.6], "150 to 200": [9.7, 0.399, 14.9, 0.39, 3.4], "200 to 250": [9.6, 0.355, 12.5, 0.41, 6.9], "250 to 300": [8.3, 0.277, 8.1, 0.4, 7.8], "300 to 350": [6.6, 0.219, 4.8, 0.36, 7.3], "350 to 400": [5.3, 0.192, 3.2, 0.28, 8.0], "400 to 450": [5.3, 0.212, 3.3, 0.25, 11.2], "450 to 500": [5.6, 0.231, 3.4, 0.25, 12.3], "500 to 550": [6.1, 0.244, 3.6, 0.25, 13.2], "550 to 600": [5.7, 0.23, 3.0, 0.25, 9.6], "600 to 650": [5.5, 0.217, 2.4, 0.22, 6.4], "650 to 700": [5.0, 0.173, 1.6, 0.18, 4.5], "700 to 750": [3.9, 0.136, 0.9, 0.13, 3.1], "750 to 800": [3.4, 0.077, 0.4, 0.08, 2.4], "800 to 850": [0.8, 0.033, 0.0, 0.04, 0.7], "850 to 900": [0.2, 0.005, 0.0, 0.02, 0.1]}}, "dielectric_response": {"method": "Perturbation theory in r²SCAN+rVV10 by our DFT code, on a shifted 2×2×2 mesh, with the ions' part from the harmonic modes at Γ. One soft mode can dominate that part in a cell, so these are medians over every cell.", "known_error": "These weren't themselves checked against measurements. In 356 oxide cells both constants were a median 2% above those of a method in VASP, whose static constant erred by about 25% against measured oxides. That one was 1.6 to 1.8 times too high for five of nine films with much La or Zr, and only 0.4 to 0.6 of the four highest measured constants, those of Nb₂O₅, SrTa₂O₆, LaLuO₃ and a bismuth borate.", "electronic_dielectric_constant": 4.04, "static_dielectric_constant": 13.8, "mean_born_charges_e": {"Ga": 3.0, "O": -2.04, "Sn": 4.03, "Zn": 2.21}}, "run_times": ["r²SCAN+rVV10 relaxation, perturbation theory with a field and Allen–Feldman sums in our DFT code, 6 runs (97 to 104 atoms): 513 to 657 s each on 16 vCPUs (AMD EPYC)."]}